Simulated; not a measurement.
{"step": "Si2H6* → SiH3SiH2* + H*", "covered_by": "Si*, 12 in the cell, or 8.9 a nm²", "face": "Mo₃Si(110)", "about": "Part of a network of reactions for the thermal atomic layer deposition of Mo3Si on itself. The slab was cut from the crystal at rev-vdW-DF2's lattice (a = 4.891 Å), and is 6.7 Å thick, with its lowest 44% of atoms held and Si outermost. In rev-vdW-DF2 it had the lowest surface energy of 15 endings of 5 low-index faces that aren't polar, each in its smallest cell, at chemical potentials midway between those of the film's equilibria with its two neighbouring solids. In rev-vdW-DF2's tests of this slab with Cl, CO and an adatom, a finer k-mesh than the energies' moved an energy of adsorption by up to 0.008 eV (0.5%), a wider cell (where the site was the same) by 0.005 eV (0.3%), and more held layers by 0.05 eV (3.1%), where the percentages are of those energies' mean size.", "method": "Plane-wave PAW DFT in our DFT code. rev-vdW-DF2 made the structures and vibrations, from starts that learned potentials proposed, and r²SCAN+rVV10, optB88-vdW and RPBE are single points on those structures. optB88-vdW is close kin to rev-vdW-DF2, so their agreement shows little. RPBE has no dispersion, so it binds large fragments too weakly, to the slab and to each other. A star marks what is adsorbed. Energies are electronic, with no zero-point energy unless they say so. PET-MAD ran with D3 dispersion. The slab is Mo48Si24, with its lowest 32 atoms held, in a cell of 1.35 nm² by 25 Å, with a dipole correction. Its k-mesh is 2×2 shifted for structures and 3×3 shifted for energies, which are extrapolated from a Gaussian smearing of 0.2 eV. Each energy had a search for lower electronic states. rev-vdW-DF2's also tested for a magnet, and the other methods have spin only where it found one. In a bond or a structure the slab's atoms are marked (s) and the layer's (l), and z is from the slab's highest atom under the layer alone. Atoms count as bonded within 1.22 times the sum of their covalent radii plus 0.1 Å, and hollows of different stacking aren't told apart. Wavenumbers are with the slab held still, so by the reduced mass the stretch of a bond to one of its atoms is too low, by up to about half where that atom is much the lighter. The layer is held still too, so the stretch of a heavy atom's bond to one of its light atoms can be several times too low. The layer serves as the surface. Its atoms stay near their places in the lowest arrangement found in which all touch the slab, and none of the slab's moves by over about 1.8 Å. Each energy is taken against that layer alone. Whatever the equation names is added to the whole layer. Whether such a layer would form, or last at a process's temperature, isn't tested here. Each reactant and product is at its lowest found, in a cell of its own with the whole layer. But Si2H6* was sought by landing the free molecule, so a lower form may lie behind a barrier. A path may pass through such a form, and the values still count from the given one.", "the_layer_alone_in_rev-vdW-DF2": {"copies_by_their_bonds": {"Si to 3 Mo and 2 Si": 6, "Si to 2 Mo and 2 Si": 4, "Si to 3 Mo and 1 Si": 2}, "contacts_of_bonding_length_between_copies": {"Si–Si": 9}}, "search": "The learned potential PET-MAD began 18 scans and 40 guesses with the bonds half made, and refined the lowest. DFT tried 3 of its lowest paths, and a lower one may exist. Moves between sites are taken to be faster than the step.", "known_errors": ["Against 15 barriers of small molecules on Ru, Rh, Ir and NiAl, derived from measurements (three are those of functionals that match molecular beams, one of them RPBE), the mean absolute error was 0.41 eV (46% of the mean size) in rev-vdW-DF2, 0.50 (55%) in r²SCAN+rVV10, 0.35 (39%) in optB88-vdW and 0.16 (18%) in RPBE. On average rev-vdW-DF2 put the 7 from the gas 0.56 eV (77%) too low, the 5 splittings on the surface 0.29 eV (31%) too low and the 3 recombinations 0.28 eV (22%) too high. In rev-vdW-DF2, 29 differences between them of over 0.2 eV (0.87 on average) were 58% off, and 86% had the right sign. So rev-vdW-DF2 missed our pass mark (0.2 eV and 25%, with differences under 50% off and 85% right in sign). RPBE met it. Trends between faces are barely tested. No measured case had a halogen, a precursor or a large ligand, or was on Mo or a silicide.", "That check is of clean faces. Among spectators only two values were checked, water's binding among O on Ru and CO's barrier to burning among O on Rh (with 0.44 of a layer, against the measured 0.5), and the mean absolute error was 0.18 eV (20% of the mean size) in rev-vdW-DF2, 0.33 (37%) in r²SCAN+rVV10, 0.18 (21%) in optB88-vdW and 0.27 (30%) in RPBE. These are too few for a pass.", "A lower arrangement may exist. A fragment that is no step's reactant has seldom had such a start.", "Of 161 random states and tops on covered faces, a search twice as long from another seed found one lower by over 0.1 eV for 29 (18%), by 1.12 eV at most, and only a higher one for 25. It found one for 1 of the 2 that had none.", "In 14 random cases with no spin in the narrower cells, VASP's r²SCAN+rVV10 gave the saddles' heights over their two ends within 0.008 eV of this program's on average (1.0% of their mean size), and 0.04 eV at worst."], "outcome": "The top is a saddle that was converged on DFT's forces, with a negative curvature along its mode. DFT relaxations from its two sides gave the structures before and after it. Those could stop at 0.05 eV/Å, so either may be a shelf and no true minimum.", "top_above_the_reactants_eV": {"covered": {"rev-vdW-DF2": 0.51, "r²SCAN+rVV10": 0.42, "optB88-vdW": 0.62, "RPBE": 0.5, "range": "0.20 eV, 39% of their mean size (0.20 eV without RPBE)"}, "clean": {"rev-vdW-DF2": 0.33, "r²SCAN+rVV10": 0.4, "optB88-vdW": 0.28, "RPBE": 0.21}}, "top_above_the_free_molecule_eV": {"covered": {"rev-vdW-DF2": 0.05, "r²SCAN+rVV10": 0.0, "optB88-vdW": 0.07, "RPBE": 0.72, "range": "0.72 eV, 343% of their mean size (0.07 eV without RPBE)", "signs": "too near zero to tell"}, "clean": {"rev-vdW-DF2": -1.39, "r²SCAN+rVV10": -1.46, "optB88-vdW": -1.25, "RPBE": -0.61}}, "top_above_the_products_eV": {"covered": {"rev-vdW-DF2": 1.42, "r²SCAN+rVV10": 1.65, "optB88-vdW": 1.47, "RPBE": 1.46, "range": "0.23 eV, 15% of their mean size (0.23 eV without RPBE)"}, "clean": {"rev-vdW-DF2": 0.75, "r²SCAN+rVV10": 0.88, "optB88-vdW": 0.56, "RPBE": 0.52}}, "reaction_energy_eV": {"covered": {"rev-vdW-DF2": -0.92, "r²SCAN+rVV10": -1.24, "optB88-vdW": -0.85, "RPBE": -0.96, "range": "0.39 eV, 39% of their mean size (0.39 eV without RPBE)", "signs": "agree"}}, "rise_of_the_top_from_the_clean_face_eV": {"rev-vdW-DF2": 1.43, "r²SCAN+rVV10": 1.46, "optB88-vdW": 1.32, "RPBE": 1.33, "range": "0.14 eV, 10% of their mean size (0.14 eV without RPBE)", "signs": "agree"}, "rates": {"about": "By transition-state theory, at kT/h over the highest in free energy of the top and the two sides, with no tunnelling, diffusion or count of equivalent paths. Where two fragments meet, a constant is per site, and is to be multiplied by both coverages. The adsorbate's atoms vibrate harmonically on a rigid slab, with imaginary modes and those under 50 cm⁻¹ raised to that, which understates the entropy of what is loosely bound. They leave out the layer's own vibrations and the entropy of its arrangements.", "°C": [200, 300, 400], "forward": {"rev-vdW-DF2_zero_point_change_to_the_top_eV": -0.08, "rev-vdW-DF2_prefactor_over_the_top_at_300_°C_per_s": "3.2e+11", "log10_rate_constant_per_s": {"rev-vdW-DF2": [7.0, 7.8, 8.3], "r²SCAN+rVV10": [7.9, 8.5, 9.0], "optB88-vdW": [5.7, 6.7, 7.5], "RPBE": [7.1, 7.9, 8.4], "range": [2.2, 1.8, 1.5], "range_without_RPBE": [2.2, 1.8, 1.5]}}, "backward": {"rev-vdW-DF2_zero_point_change_to_the_top_eV": -0.08, "rev-vdW-DF2_prefactor_over_the_top_at_300_°C_per_s": "4.5e+12", "log10_rate_constant_per_s": {"rev-vdW-DF2": [-1.7, 0.9, 2.7], "r²SCAN+rVV10": [-4.1, -1.2, 0.9], "optB88-vdW": [-2.2, 0.4, 2.3], "RPBE": [-2.0, 0.6, 2.4], "range": [2.4, 2.1, 1.8], "range_without_RPBE": [2.4, 2.1, 1.8]}}, "from_the_gas": {"about": "Of an ideal gas that is trapped at every collision, and then either leaves or takes this step, on 15 sites a nm².", "collisions_per_site_and_s_at_10_Pa": [10000.0, 9300.0, 8600.0], "log10_chance_per_collision": {"rev-vdW-DF2": [-3.5, -3.4, -3.2], "r²SCAN+rVV10": [-3.0, -2.9, -2.9], "optB88-vdW": [-3.7, -3.6, -3.4], "RPBE": [-10.7, -9.3, -8.3], "range": [7.7, 6.4, 5.4], "range_without_RPBE": [0.7, 0.7, 0.5]}}}, "in_rev-vdW-DF2": {"apart": {"Si2H6*": "no bond to the slab", "H*": "H to 1 Si", "SiH3SiH2*": "Si to 1 Si"}, "along_the_path": {"before": {"eV_against_the_top_on_the_structures_mesh": -0.4, "parting_Si5–H8_Å": 1.5, "bonded": "no bond to the slab"}, "top": {"eV_against_the_top_on_the_structures_mesh": 0.0, "parting_Si5–H8_Å": 1.77, "bonded": "Si to 1 Si; H to 1 Si"}, "after": {"eV_against_the_top_on_the_structures_mesh": -0.86, "parting_Si5–H8_Å": 3.53, "bonded": "Si to 1 Si; H to 1 Si"}}, "at_the_top": {"bonds_to_the_slab_Å": {"Si5–Si(l)": [2.75], "H8–Si(l)": [1.72]}, "own_bonds_Å": {"Si1–H2": 1.5, "Si1–H3": 1.5, "Si1–H4": 1.5, "Si1–Si5": 2.35, "Si5–H6": 1.5, "Si5–H7": 1.51, "Si5–H8": 1.77}, "bader_charge_e": -0.25, "bader_charges_e": {"Si1": 1.96, "H2": -0.65, "H3": -0.65, "H4": -0.64, "Si5": 1.47, "H6": -0.63, "H7": -0.62, "H8": -0.48}, "work_function_eV": {"the_layer_alone": 4.97, "with_it": 4.93}, "wavenumbers_cm-1": "400i 40 46 104 133 179 246 317 408 457 512 576 622 770 843 891 904 911 1167 2063 2074 2128 2139 2144", "structure_Å": "Si1 0.00 0.00 4.16; H2 0.94 0.77 3.29; H3 -1.37 0.60 4.05; H4 0.45 0.11 5.58; Si5 -0.06 -2.28 3.59; H6 1.33 -2.85 3.70; H7 -0.81 -2.97 4.70; H8 -1.41 -2.79 2.57; Si(l) 0.58 -2.20 0.92; Si(l) -2.19 -3.83 1.45"}}, "notes": ["Si2H6* is bound differently on the clean face (Si to 2 Mo and 2 Si; H to 1 Mo; Si to 1 Mo and 1 Si; H to 1 Si), so the two faces' values are of unlike states.", "Si2H6* is taken as it lands from the gas, with no full bond from its Si to the slab. A form with one may be much lower, and may be the one in which it lands on another face.", "The two faces' tops are bound in unlike ways, so their difference includes a change of path.", "In RPBE the reactant lies above the free molecule at this structure, so barriers and rates from that state mean little there."], "run_times": ["a search for a fragment's layers with the learned potential PET-MAD (104 atoms): 2,033 s on 16 vCPUs (AMD EPYC).", "anneals by molecular dynamics, and relaxations with a learned potential, and not DFT (84 atoms): 94 s on one shared H100.", "relaxations with a learned potential, and not DFT (84 atoms): 1 s on one shared H100.", "rev-vdW-DF2 relaxation of a slab in our DFT code, 4 runs (84 atoms): 54 to 101 s each on 16 vCPUs (AMD EPYC).", "rev-vdW-DF2 single point on a slab in our DFT code, with a search for lower electronic states, 4 runs (84 to 92 atoms): 22 to 847 s each on 16 vCPUs (AMD EPYC, Intel Xeon).", "a search for a fragment's poses with the learned potential PET-MAD (92 atoms): 186 s on 16 vCPUs (AMD EPYC).", "a search for a step's saddles with the learned potential PET-MAD (92 atoms): 1,612 s on 16 vCPUs (AMD EPYC).", "rev-vdW-DF2 search for a saddle and its ends in our DFT code, with the learned potential PET-MAD choosing the steps (92 atoms): 1,966 s on 16 vCPUs (Intel Xeon).", "r²SCAN+rVV10 single point on a slab in our DFT code, with a search for lower electronic states, 2 runs (84 to 92 atoms): 233 to 350 s each on 16 vCPUs (Intel Xeon).", "optB88-vdW single point on a slab in our DFT code, with a search for lower electronic states, 2 runs (84 to 92 atoms): 70 to 131 s each on 16 vCPUs (Intel Xeon).", "RPBE single point on a slab in our DFT code, with a search for lower electronic states, 2 runs (84 to 92 atoms): 61 to 109 s each on 16 vCPUs (Intel Xeon).", "rev-vdW-DF2 force constants of an adsorbate by finite differences in our DFT code, 2 runs (92 atoms): 503 to 1,572 s each on 16 vCPUs (Intel Xeon)."]}